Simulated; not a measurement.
{"formula": "LiSi2B", "space_group": "P4_2/nmc", "property": "relaxed structure and formation energy", "method": {"name": "r²SCAN", "program": "dft", "known_error": "On alloys and other crystals with few anions or none in our tests, it missed measured formation enthalpies by 0.05 eV per atom and volumes by 1.5% on average. Its competing phases and elements may have used one too. Put on one zero, their energies agreed within 0.13 meV per atom in nine of ten, but about one magnetic run in fifty ended in another state."}, "notes": ["A learned potential took the relaxation's first steps, and DFT finished it. No distortion of lower symmetry was looked for, except any that an order of spins or orbitals brings, so the crystal may be unstable against one.", "The hull is built from a list of measured and predicted phases of these elements, in the same method. Most of those were relaxed by a learned potential and then loosely by DFT, which in a few left the potential's cell as it was.", "A label such as Si1 counts that element's sites, in the structure's order.", "The formation energy is relative to bcc Li, diamond Si and α-rhombohedral B.", "Our list of phases has no other structure of this formula, so none was compared.", "The gap in r²SCAN is typically 20 to 30% too narrow, by our tests."], "values": {"formation_energy_eV_per_atom": -0.157, "energy_above_hull_meV_per_atom": 5, "cohesive_energy_eV_per_atom": 4.43, "band_gap_eV": 1.3, "gap_is_direct": false, "least_direct_gap_eV": 1.43, "density_g_per_cm3": 2.39, "volume_Å3_per_atom": 12.83, "magnetic_order": "none", "dimensions_of_bonding": 3, "is_polar": false, "nearest_neighbours_Å": {"Si–B": 2.05, "Li–B": 2.33}, "neighbours": {"Li": "2 B at 2.33 Å (98° apart) and 9 Si at 2.58 to 2.84 Å", "Si1": "2 B at 2.07 Å (117° apart), 2 Si at 2.45 and 2.47 Å and 5 Li (1 at 2.58, 2 at 2.80 and 2 at 2.84 Å)", "Si2": "2 B at 2.05 Å (107° apart), 2 Si at 2.45 and 2.50 Å and 4 Li (2 at 2.72 and 2 at 2.79 Å)", "B": "4 Si (2 at 2.05 and 2 at 2.07 Å) and 2 Li at 2.33 Å"}, "shortest_distances_of_other_pairs_Å": {"Li–Li": 3.36}, "lowest_mixture_of_other_formulas": [{"formula": "LiSi", "space_group": "I4_1/a", "share_of_atoms": 0.417, "formation_energy_eV_per_atom": -0.207, "structure_is_from": "the Materials Project"}, {"formula": "LiSiB6", "space_group": "Cmce", "share_of_atoms": 0.333, "formation_energy_eV_per_atom": -0.225, "structure_is_from": "the Materials Project"}, {"formula": "Si", "share_of_atoms": 0.25}], "energy_above_that_mixture_meV_per_atom": 5}, "structure": {"origin_choice": 2, "cell": {"a": 6.821, "c": 8.825}, "sites": [["Li", "8g", 0.25, 0.5037, 0.077], ["Si", "8g", 0.25, 0.0692, 0.3639], ["Si", "8g", 0.25, 0.5668, 0.6203], ["B", "8f", 0.5083, 0.4917, 0.25]], "relaxed_in": "r²SCAN", "before_relaxation": {"source": "a calculated one from the Materials Project", "space_group": "P4_2/nmc", "origin_choice": 2, "cell": {"a": 6.817, "c": 8.818}, "sites": [["Li", "8g", 0.25, 0.5041, 0.0769], ["Si", "8g", 0.25, 0.0693, 0.3639], ["Si", "8g", 0.25, 0.5667, 0.6202], ["B", "8f", 0.5083, 0.4917, 0.25]]}}, "notes_on_the_results": {"notes": ["The relaxed crystal is itself among the listed phases, one from the Materials Project, and the Materials Project or the COD lists a sample in its space group.", "No moments survive from a start with parallel spins.", "The band gap is indirect, from Γ to a point near k = (0.43, 0, 0.24). The least direct gap lies at Γ. Here k is in the reciprocal axes of the conventional cell."]}, "run_times": {"relaxation_and_ground_state": ["The learned potential PET-MAD, first guess at the structure, which DFT may not use (32 atoms): 10 s on 4 vCPUs (AMD EPYC).", "r²SCAN single point, 2 runs (32 atoms): 16 s (96 k-points) and 22 s (36 k-points, spin-polarised) on 4 vCPUs (AMD EPYC).", "r²SCAN relaxation (32 atoms, 36 k-points, 6 steps): 7 s on 16 vCPUs (AMD EPYC).", "r²SCAN single point with band energies, 3 runs (32 atoms, 36 k-points): from 10 s (bands at 22 k-points) to 12 s (bands at 43 k-points) on 16 vCPUs (AMD EPYC), summing to 33 s.", "r²SCAN single point with band energies (32 atoms, 36 k-points, bands at 10 k-points): 10 s on 4 vCPUs (AMD EPYC).", "Together these used 15 vCPU-minutes."]}}